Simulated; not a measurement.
{"formula": "MoMnAlC", "space_group": "P-3m1", "property": "relaxed structure and formation energy", "method": {"name": "r²SCAN", "program": "dft", "known_error": "On magnetic metals in our tests, it missed measured formation enthalpies by 0.08 eV per atom and volumes by 2% on average. Its competing phases and elements may have used any of our builds. Put on one zero, their energies agreed within 0.13 meV per atom in nine of ten, but about one magnetic run in fifty ended in another state."}, "notes": ["A learned potential took the relaxation's first steps, and DFT finished it. No distortion of lower symmetry was looked for, except any that an order of spins or orbitals brings, so the crystal may be unstable against one.", "The hull is built from a list of measured and predicted phases of these elements, in the same method. Most of those were relaxed by a learned potential and then loosely by DFT, which in a few left the potential's cell as it was.", "In our tests the cohesive energies of 22 transition metals missed by 0.4 eV per atom on average, and a compound carries its elements' errors in proportion.", "The states at the Fermi level are averaged over about 0.1 eV.", "A label such as C1 counts that element's sites, in the structure's order.", "Our list of phases has no other structure of this formula, so none was compared.", "r²SCAN can give a metal moments that are too large, or that the real one lacks, and can choose the wrong order."], "structure": {"cell": {"a": 2.944, "c": 13.092}, "sites": [["Mo", "2d", "1/3", "2/3", 0.0954], ["Mn", "2d", "1/3", "2/3", 0.42], ["Al", "2d", "1/3", "2/3", 0.7405], ["C", "1a", 0, 0, 0], ["C", "1b", 0, 0, 0.5]], "relaxed_in": "r²SCAN", "before_relaxation": {"source": "a calculated one from the Open Quantum Materials Database", "space_group": "P-3m1", "cell": {"a": 2.967, "c": 12.985}, "sites": [["Mo", "2d", "1/3", "2/3", 0.0961], ["Mn", "2d", "1/3", "2/3", 0.4227], ["Al", "2d", "1/3", "2/3", 0.7369], ["C", "1a", 0, 0, 0], ["C", "1b", 0, 0, 0.5]]}}, "values": {"formation_energy_eV_per_atom": -0.188, "energy_above_hull_meV_per_atom": 54, "cohesive_energy_eV_per_atom": 5.2, "band_gap_eV": 0.0, "states_at_fermi_level_per_eV_per_atom": 0.34, "unenhanced_sommerfeld_coefficient_mJ_per_K2_per_mol_of_atoms": 0.81, "density_g_per_cm3": 6.42, "volume_Å3_per_atom": 12.28, "magnetic_order": "antiferromagnetic", "kind_of_order_is_decided_in_this_method": true, "net_moment_μB_per_formula_unit": 0.0, "dimensions_of_bonding": 3, "is_polar": false, "nearest_neighbours_Å": {"Mn–C": 2.0, "Mo–C": 2.11, "Mn–Al": 2.7}, "neighbours": {"Mo": "3 C at 2.11 Å, 3 Al at 2.74 Å and 9 Mo (6 at 2.94 and 3 at 3.02 Å)", "Mn": "3 C at 2.00 Å, 9 Mn (3 at 2.70 and 6 at 2.94 Å) and 3 Al at 2.70 Å", "Al": "3 Mn at 2.70 Å, 3 Mo at 2.74 Å and 6 Al at 2.94 Å [anticuboctahedron]", "C1": "6 Mo at 2.11 Å [CMo₆ octahedron]", "C2": "6 Mn at 2.00 Å [CMn₆ octahedron, angles 85 to 95°]"}, "lowest_mixture_of_other_formulas": [{"formula": "MnAl", "space_group": "P4/mmm", "share_of_atoms": 0.5, "formation_energy_eV_per_atom": -0.324, "structure_is_from": "the Materials Project"}, {"formula": "MoC", "space_group": "P-6m2", "share_of_atoms": 0.5, "formation_energy_eV_per_atom": -0.159, "structure_is_from": "the Materials Project"}], "energy_above_that_mixture_meV_per_atom": 54}, "notes_on_the_results": {"notes": ["Through its 3 C, Mo shares edges with 3 Mo, and corners with 9 Mo (Mo–C–Mo 89 to 180°). Through its 3 C, Mn shares edges with 3 Mn, and corners with 9 Mn (Mn–C–Mn 95 to 180°). That count leaves out Al.", "The formation energy is relative to bcc Mo, antiferromagnetic δ-Mn (lower in r²SCAN than its usual form), fcc Al and graphite."]}, "run_times": {"relaxation_and_ground_state": ["The learned potential PET-OMat, first guess at the structure, which DFT may not use (8 atoms): 8 s on 4 vCPUs (Intel Xeon).", "r²SCAN single point, 12 runs (8 atoms): from 7 s (128 k-points, spin-polarised) to 20 s (972 k-points, spin-polarised) on 4 vCPUs (AMD EPYC), summing to 2.6 min.", "r²SCAN single point, 15 runs (spin-polarised): from 7 s (16 atoms, 338 k-points, light settings) to 37 s (32 atoms, 192 k-points, light settings) on 16 vCPUs (AMD EPYC), summing to 4.5 min.", "r²SCAN relaxation, 3 runs (spin-polarised): from 11 s (8 atoms, 441 k-points, 7 steps) to 49 s (16 atoms, 480 k-points, 5 steps) on 16 vCPUs (AMD EPYC), summing to 82 s.", "r²SCAN single point with band energies (16 atoms, 578 k-points, bands at 122 k-points, spin-polarised): 19 s on 16 vCPUs (AMD EPYC).", "Together these used 1.8 vCPU-hours."]}}